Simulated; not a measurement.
{"formula": "ZrFeAs", "space_group": "Pnma", "property": "Bader charges", "method": {"name": "r²SCAN, with Bader's analysis of the density", "program": "our DFT code", "known_error": "In our tests on over 100 crystals, our DFT code's and VASP's mean charges of an element differed by 0.01 e in the median, and by about 0.3 e at most, in perchlorates, where our DFT code's match a calculation with all the electrons."}, "notes": ["A Bader charge is not an oxidation state: in a salt it's usually smaller, and in an alloy it also counts how the atoms share the space.", "Our own script averages the atoms' charges, and gives any maximum of the density on a bond between two like atoms of a non-metal or metalloid to those atoms.", "Electrons between the atoms, as in an electride, count as an atom's unless the density has a maximum there.", "The remaining notes are on the crystal's structure and ground state.", "r²SCAN puts the magnetic metals Cr, Fe and Co too low in energy beside many of their compounds, so one that has been made can seem unstable, most of all where that element is among its competing phases.", "r²SCAN can give a metal moments that are too large, or that the real one lacks, and can choose the wrong order."], "structure": {"cell": {"a": 6.601, "b": 3.711, "c": 7.845}, "sites": [["Zr", "4c", 0.0387, 0.25, 0.1695], ["Fe", "4c", 0.1278, 0.25, 0.5583], ["As", "4c", 0.2616, 0.25, 0.8681]], "relaxed_in": "r²SCAN", "starting_structure": "a calculated one from the Materials Project"}, "values": {"mean_charges_e": {"Zr": 1.41, "Fe": 0.08, "As": -1.49}, "mean_basin_volumes_Å3": {"Zr": 14.5, "Fe": 13.3, "As": 20.3}}, "ground_state": {"method": "r²SCAN", "program": "our DFT code", "energy_above_hull_meV_per_atom": 117, "magnetic_order": "antiferromagnetic"}, "run_times": {"this_property": ["Our DFT code, r²SCAN single point with Bader charges (12 atoms, 448 k-points, spin-polarised): 63 s on 16 vCPUs (AMD EPYC)."]}}